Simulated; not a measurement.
{"fragment": "CH2CCHCCH2", "formula": "C5H5", "face": "RhAl(110)", "about": "Part of a network of reactions for the thermal atomic layer deposition of RhAl on itself. The slab was cut from the crystal at rev-vdW-DF2's lattice (a = 2.990 Å), and is 6.4 Å thick, with its lowest 50% of atoms held and Al and Rh outermost. In rev-vdW-DF2 it had the lowest surface energy of 8 endings of 5 low-index faces that aren't polar, each in its smallest cell, at chemical potentials midway between those of the film's equilibria with its two neighbouring solids. In rev-vdW-DF2's tests of this slab with Cl, CO and an adatom, a finer k-mesh than the energies' moved an energy of adsorption by up to 0.04 eV (2.3%), a wider cell (where the site was the same) by 0.009 eV (0.5%), and more held layers by 0.06 eV (3.7%), where the percentages are of those energies' mean size.", "method": "Plane-wave PAW DFT. rev-vdW-DF2 made the structures and vibrations, from starts that learned potentials proposed, and r²SCAN+rVV10, optB88-vdW and RPBE are single points on those structures. optB88-vdW is close kin to rev-vdW-DF2, so their agreement shows little, and RPBE has no dispersion, so it binds large fragments too weakly. A star marks what is adsorbed. Each fragment is alone in its cell on a clean face, where a film that grows is crowded and rough. Energies are electronic, with no zero-point energy unless they say so. The slab is Al32Rh32, with its lowest 32 atoms held, in a cell of 1.01 nm² by 22.5 Å, with a dipole correction. Its k-mesh is 2×2 shifted for structures and 3×3 for energies, which are extrapolated from a Gaussian smearing of 0.2 eV. Each energy had a search for lower electronic states. rev-vdW-DF2's also tested for a magnet, and the other methods have spin only where it found one. Free molecules and solids were relaxed in rev-vdW-DF2 too, in cells and meshes of their own, and each method has one cutoff for them and the slab. Atoms count as bonded within 1.22 times the sum of their covalent radii plus 0.1 Å, and hollows of different stacking aren't told apart. Wavenumbers are with the slab held still, so by the reduced mass the stretch of a bond to one of its atoms is too low, by up to about half where that atom is much the lighter.", "search": "The learned potential PET-MAD relaxed 112 starts, which were made by docking it at random sites. It then tried 96 changes to the lowest. Another learned potential relaxed 144 more starts. DFT relaxed 5 of the proposed structures.", "known_errors": ["Against 9 binding energies of H, O and small molecules on Ru, Rh and Ir, derived from measurements, the mean absolute error was 0.33 eV (29% of the mean size) in rev-vdW-DF2, 0.49 (43%) in r²SCAN+rVV10, 0.33 (29%) in optB88-vdW and 0.29 (25%) in RPBE. In rev-vdW-DF2, all of them were too strong. RPBE's error is mostly that of NH₃ and two alkanes, which it binds too weakly or not at all. In rev-vdW-DF2, 7 differences between them of over 0.2 eV (0.61 on average) were 25% off, and 100% had the right sign. So rev-vdW-DF2 missed our pass mark (0.2 eV and 25%, with differences under 50% off and 85% right in sign). Trends between faces are barely tested. No measured case had a halogen, a precursor or a large ligand, or was on Mo or a compound.", "A random 75 early fragments were searched again, about three times as hard and from another seed. In rev-vdW-DF2 that found a state over 0.1 eV lower (3% of a mean formation energy) in 6 of them, by at most 0.8 eV. The larger ones among them had had about 50 to 65 starts on PET-MAD, where later ones have 112."], "first_starts_that_became_something_else_on_PET-MAD": {"cyclo[CCH(CCH2)CH2]*": 1}, "formation_energy_eV": {"reaction": "5 CH4(g) → CH2CCHCCH2* + 7.5 H2(g)", "rev-vdW-DF2": 5.34, "r²SCAN+rVV10": 5.95, "optB88-vdW": 5.33, "RPBE": 7.2, "range": "1.87 eV, 31% of their mean size (0.62 eV without RPBE)", "signs": "agree"}, "in_rev-vdW-DF2": {"bonded": "C to 1 Rh (×3); C to 1 Al and 1 Rh (×2)", "bonds_to_the_slab_Å": {"C1–Rh(s)": [2.21], "C4–Al(s)": [2.0], "C4–Rh(s)": [2.45], "C5–Rh(s)": [2.2], "C7–Al(s)": [2.0], "C7–Rh(s)": [2.45], "C8–Rh(s)": [2.21]}, "own_bonds_Å": {"C1–C4": 1.44, "C4–C5": 1.44, "C5–C7": 1.44, "C7–C8": 1.44}, "bader_charge_e": -1.58, "bader_charges_e": {"C1": -0.12, "C4": -0.65, "C5": -0.09, "C7": -0.65, "C8": -0.12}, "work_function_eV": {"clean": 5.05, "with_it": 4.73}, "d_band_centre_of_the_bonded_atoms_when_clean_eV": -1.61, "largest_move_of_a_slab_atom_Å": 0.24, "wavenumbers_cm-1": "103 190 195 305 333 360 398 459 467 505 545 688 691 860 901 916 936 999 1103 1155 1207 1250 1357 1428 1432 2934 2956 2956 3042 3043", "poses_and_their_eV_above_it_on_the_structures_mesh": [["C to 1 Rh (×3); C to 1 Al and 1 Rh (×2)", 0.0], ["C to 1 Rh (×2); C to 1 Al and 1 Rh (×2); C to 1 Al", 0.25], ["C to 1 Rh (×2); C to 1 Al and 1 Rh; C to 1 Al; C to 1 Al and 2 Rh", 0.59], ["C to 1 Rh (×2); C to 1 Al and 2 Rh (×2); C to 1 Al", 0.74], ["C to 1 Al (×3); C to 2 Al and 1 Rh (×2)", 0.86]], "structure_Å": "C1 0.00 0.00 2.03; H2 -1.02 -0.22 2.36; H3 0.75 -0.48 2.67; C4 0.26 1.34 1.57; C5 1.45 2.05 1.95; H6 2.09 1.60 2.73; C7 1.72 3.41 1.57; C8 2.90 4.10 2.03; H9 2.77 5.14 2.36; H10 3.61 3.55 2.67; Rh(s) 0.14 -0.65 -0.07; Al(s) -0.93 1.94 0.09; Rh(s) 1.98 1.68 -0.15; Al(s) 0.76 4.33 0.09; Rh(s) 3.56 4.19 -0.07"}, "run_times": ["a search for a fragment's poses with the learned potential PET-MAD (74 atoms): 749 s on 16 vCPUs (Intel Xeon).", "relaxations with a learned potential, and not DFT (74 atoms): 23 s on one shared H100.", "rev-vdW-DF2 relaxation of a slab, 6 runs (64 to 74 atoms): 21 to 197 s each on 16 vCPUs (AMD EPYC, Intel Xeon).", "rev-vdW-DF2 single point on a slab, with a search for lower electronic states, 3 runs (64 to 74 atoms): 12 to 159 s each on 16 vCPUs (AMD EPYC).", "r²SCAN+rVV10 single point on a slab, with a search for lower electronic states, 2 runs (64 to 74 atoms): 55 to 488 s each on 16 vCPUs (AMD EPYC, Intel Xeon).", "optB88-vdW single point on a slab, with a search for lower electronic states, 2 runs (64 to 74 atoms): 19 to 39 s each on 16 vCPUs (AMD EPYC).", "RPBE single point on a slab, with a search for lower electronic states, 2 runs (64 to 74 atoms): 16 to 18 s each on 16 vCPUs (AMD EPYC).", "rev-vdW-DF2 force constants of an adsorbate by finite differences in the DFT code, 2 runs (74 atoms): 314 to 850 s each on 16 vCPUs (AMD EPYC, Intel Xeon)."]}